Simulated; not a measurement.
{"formula": "BaTaF7", "space_group": "Pa-3", "property": "refractive index and optical absorption", "method": {"name": "r²SCAN by independent particles, moved to HSE06's gap, without excitons, local fields, phonons or spin–orbit coupling", "program": "dft", "known_error": "In our tests on 54 crystals with direct gaps over 1.2 eV, it missed the refractive index measured below the gap by 3% on average, while Abbe numbers were about a quarter too high, and absorption near the edge was often only half the measured."}, "notes": ["The onsets share the error of HSE06's gap. We have no test on such crystals, and in our tests on other compounds of early transition metals HSE06 was usually wider than the measured gap, mostly an edge of absorption, by 0.4 to 1.0 eV.", "Coordinates of k are in the reciprocal axes of the conventional cell.", "The remaining notes are on the crystal's structure and ground state.", "The gap of a halide in r²SCAN is typically 25 to 35% too narrow, by our tests."], "caution": "The crystal's structure or ground state is in some doubt; see the notes after the results.", "structure": {"cell": {"a": 9.908}, "sites": [["Ba", "4a", 0, 0, 0], ["Ba", "4b", 0.5, 0.5, 0.5], ["Ta", "8c", 0.2234, 0.2234, 0.2234], ["F", "8c", 0.3358, 0.3358, 0.3358], ["F", "24d", 0.0529, 0.1178, 0.2561], ["F", "24d", 0.1008, 0.1348, 0.7747]], "relaxed_in": "r²SCAN", "starting_structure": "a calculated one from the Materials Project"}, "values": {"refractive_index_at_long_wavelengths": 1.59, "electronic_permittivity": 2.52, "refractive_index_at_589_nm": 1.6, "abbe_number": 81, "onset_of_direct_absorption_at_1_per_μm_eV": 8.11, "onset_above_band_gap_eV": 0.0, "onset_of_direct_absorption_at_10_per_μm_eV": 8.18, "direct_absorption_at_589_nm_per_μm": 0, "efficiency_of_an_ideal_solar_cell_0.5_μm_thick_by_direct_absorption_percent": 0.0}, "ground_state": {"method": "r²SCAN", "program": "dft", "energy_above_hull_meV_per_atom": 0, "magnetic_order": "none"}, "notes_on_the_results": {"notes": ["Every transition is moved up by 1.57 eV, which makes the least direct gap 8.11 eV, as in HSE06. That is also its band gap.", "The transition across r²SCAN's least direct gap, at a point near k = (0.33, 0, 0), is allowed: its Kane energy 2|p|²/m is 3.73 eV, as a mean over polarisations. Several states lie at each end, and the Kane energy is summed over those at one end.", "Up to 15 eV, the mean ε₂, smoothed, has peaks of 2.6 at 9.5 eV and 4.4 at 12.5 eV.", "The remaining notes are on the crystal's structure and ground state.", "Learned potentials relaxed some other structures of this formula and put them higher, and DFT didn't calculate them, so one may still be lower."]}, "run_times": {"this_property": ["HSE06 single point with band energies (72 atoms, 2×2×2 k-mesh, bands at 2 k-points): 55 s on 32 vCPUs (AMD EPYC).", "r²SCAN single point with independent-particle optics, 2 runs (72 atoms, 3×3×3 k-mesh): 45 s (1 k-point for the optics, 236 empty bands) and 20 min (318 empty bands) on 16 vCPUs (AMD EPYC).", "Together these used 6.1 vCPU-hours."]}}